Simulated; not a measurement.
{"formula": "FeRhPd6", "space_group": "P4/mmm", "property": "optical response and colour of a metal", "method": {"name": "r²SCAN", "program": "dft", "known_error": "In our tests on 21 metals, its reflectance near 633 nm missed the measured one by 4 percentage points in the median, but by 19 to 28 in copper, TiN and AuAl₂, and in an earlier test by 38 in VN."}, "notes": ["The spectrum is that of independent particles, without local fields or spin–orbit coupling. The free electrons' damping isn't calculated, but taken as 0.1 eV. The transitions between bands are smeared by 0.1 eV, and their lifetimes, which would smooth peaks and dips, are left out.", "A reflectance is a flat surface's at normal incidence, and the colour is that of its mirror reflection in daylight. They and ε are means over polarisations. The film is free-standing and has that mean ε, and the sunlight is AM1.5G. The sphere is far smaller than the wavelength, and a value for a range is a mean over photon energy.", "These are the figures of the magnetic order that is given, and can change much with that order. The plasma energy and colour can be far off if the moments are false.", "The lowest plasmon is taken as the first energy at which ε₁ rises through zero with an ε₂ under 2, or under 5 if that zero is sharp. The strongest peak of energy loss can lie far higher.", "The remaining notes are on the crystal's structure and ground state.", "r²SCAN puts the magnetic metals Cr, Fe and Co too low in energy beside many of their compounds, so one that has been made can seem unstable, most of all where that element is among its competing phases.", "r²SCAN can give a metal moments that are too large, or that the real one lacks, and can choose the wrong order."], "caution": "The crystal's structure or ground state is in some doubt; see the notes after the results.", "values": {"unscreened_plasma_energy_of_free_electrons_eV": 5.12, "least_unscreened_plasma_energy_over_polarisations_eV": 4.85, "polarisation_of_plasmon_and_onset": "none, as they are those of the mean ε", "lowest_plasmon_eV": 7.87, "interband_onset_eV": null, "reflectance_percent": {"450 nm": 68, "550 nm": 70, "633 nm": 70, "650 nm": 70}, "permittivity_at_633_nm": {"ε1": -15, "ε2": 28}, "interband_ε2": {"0.5 eV": 90, "0.75 eV": 65, "1 eV": 53, "1.25 eV": 45, "1.5 eV": 37, "2 eV": 27, "3 eV": 12, "5 eV": 5.1}, "plasmonic_quality_−ε1/ε2_at_633_nm": 0.53, "colour_CIELAB": {"L*": 87, "a*": -1, "b*": 2, "C*": 2}, "sunlight_absorbed_by_an_opaque_piece_percent": 28, "daylight_through_a_10_nm_film_percent": 16, "width_of_hyperbolic_range_eV": 0.0, "absorption_of_a_small_sphere_in_water_um2_per_um3": {"400 to 700 nm": 12, "700 to 1350 nm": 3.2}, "mean_interband_ε2_from_800_to_2500_nm": 55}, "structure": {"cell": {"a": 3.878, "c": 7.754}, "sites": [["Fe", "1a", 0, 0, 0], ["Rh", "1b", 0, 0, 0.5], ["Pd", "1c", 0.5, 0.5, 0], ["Pd", "1d", 0.5, 0.5, 0.5], ["Pd", "4i", 0, 0.5, 0.2452]], "relaxed_in": "r²SCAN", "starting_structure": "a calculated one from the Alexandria database"}, "ground_state": {"method": "r²SCAN", "program": "dft", "energy_above_hull_meV_per_atom": 68, "magnetic_order": "ferromagnetic"}, "notes_on_the_results": {"notes": ["The free electrons' plasma energy is 5.12 eV (5.3 across c and 4.8 along c). With the transitions between bands, the lowest plasmon lies at 7.87 eV, where the mean ε₁ rises through zero and ε₂, with the free electrons' part, is 1.6. By axis, the lowest plasmons are: 7.87 eV across c and 7.86 eV along c.", "The mean ε₂ of the transitions between bands is already over 1 at 0.3 eV, the lowest energy that is looked at, so no onset is given. A clear window, in which it stays under 1 just above the plasmon, is looked for only where the plasmon lies under 5 eV.", "The absorption of a small sphere of it in water has no strong, clear peak between 0.5 and 5 eV, but rises to 104 μm² per μm³ by 5 eV. The sphere's plasmon needs ε₁ near −3.5 and a small ε₂.", "The remaining notes are on the crystal's structure and ground state.", "The ground state leaves out spin–orbit coupling, which is strong on Rh, and can change or remove the moments, and with them the order and any gap."]}, "run_times": {"this_property": ["r²SCAN single point with independent-particle optics (8 atoms, 784 k-points, 196-point k-mesh for the optics, 153 bands, k·p interpolation between the k-points, spin-polarised): 3.6 min on 4 vCPUs (AMD EPYC)."]}}